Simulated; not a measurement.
{"formula": "Rb3HgCl5", "space_group": "I4/mcm", "property": "orbital make-up of the electronic states", "method": {"name": "r²SCAN+rVV10, with Löwdin's projections of the states", "program": "our DFT code", "known_error": "In our tests on 61 crystals, our DFT code and VASP agreed within 0.05 eV on a centre and 1 point on a share nine times in ten, but another choice of orbitals often changes a share by 10 to 60% of itself, and typically moves a centre by 0.1 eV, or by 0.3 for an early metal's d and 0.7 for a metal's p."}, "notes": ["Our DFT code projects the states on free atoms' orbitals, made orthogonal by Löwdin's method, and our own script averages over energy, so counts and shares are approximate.", "A shell's centre is the mean energy of the middle 80% of its filled states, over all its element's atoms, and its marks are the means around their 10% and 90% points. Its count includes its share of the bonds, so a formally empty shell has one too.", "Energies are from the valence-band top, and states are counted down to −17 eV. A shell may have gaps between its marks, so its centre is a mean and needn't be a level. Weight in a distant band can pull a mark far out, and the centre too.", "The shares of the highest filled and the lowest empty state are means over any states that are degenerate with them. Those within 0.3 eV can differ, since a flatter band nearby can outweigh that state.", "These states are calculated without spin–orbit coupling, which would split Hg 5d and Rb 4p.", "The remaining notes are on the crystal's structure and ground state.", "The gap of a halide in r²SCAN+rVV10 is typically 25 to 35% too narrow, by our tests."], "caution": "Some of these results are doubtful; see the notes after them.", "structure": {"cell": {"a": 8.563, "c": 15.047}, "sites": [["Rb", "4a", 0, 0, 0.25], ["Rb", "8h", 0.1526, 0.6526, 0], ["Hg", "4b", 0, 0.5, 0.25], ["Cl", "4c", 0, 0, 0], ["Cl", "16l", 0.1604, 0.6604, 0.3535]], "relaxed_in": "r²SCAN+rVV10", "starting_structure": "a calculated one from the Alexandria database"}, "values": {"filled_shells": {"Rb 4p": {"electrons_per_atom": 6.0, "centre_eV": -9.03, "lower_mark_eV": -9.2, "upper_mark_eV": -8.8}, "Hg 5d": {"electrons_per_atom": 10.0, "centre_eV": -5.72, "lower_mark_eV": -5.9, "upper_mark_eV": -3.5}, "Cl 3p": {"electrons_per_atom": 5.7, "centre_eV": -1.43, "lower_mark_eV": -3.4, "upper_mark_eV": -0.1}}, "shares_within_0.3_eV_of_the_valence_band_top_percent": {"Cl 3p": 97, "the rest": 3}, "shares_within_0.3_eV_of_the_conduction_band_bottom_percent": {"Cl 3p": 30, "the rest": 70}, "shares_of_the_highest_filled_state_percent": {"Cl 3p": 99, "the rest": 1}, "shares_of_the_lowest_empty_state_percent": {"Cl 3p": 26, "the rest": 74}}, "ground_state": {"method": "r²SCAN+rVV10", "program": "our DFT code", "energy_above_hull_meV_per_atom": 28, "magnetic_order": "none"}, "notes_on_the_results": {"notes": ["The highest energy at which Rb 4p holds most of the states is −8.73 eV, and the next band begins 2.80 eV above that.", "The rest of the states lies in shells that aren't named, such as most elements' outer s, or in no orbital, as between the atoms. At the conduction-band bottom it is so large that the named shells are a poor description. Most metals' empty p shells aren't projected on, so their neighbours' counts and shares take in part of that weight."]}, "run_times": {"this_property": ["Our DFT code, r²SCAN+rVV10 single point with density of states (18 atoms, 4×4×4 k-mesh, 8×8×8 k-mesh for the density of states): 40 s on 16 vCPUs (Intel Xeon)."]}}